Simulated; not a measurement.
{"title": "N₂H₄(g) → NH₂* + NH₂*, at two bonded surface atoms (bare Ga and bare N) on GaN(11-20)", "sort": "dissociative adsorption", "process": "epitaxy on GaN from the vapour, or its doping, pretreatment or contamination", "equation": "N₂H₄(g) → NH₂* + NH₂*", "surface": "GaN(11-20): the unreconstructed a-plane. It is clean. The site is two bonded surface atoms (Ga and N), which are bare. In the equation, * marks a group on the surface.", "molecules": ["hydrazine"], "series": [{"series": "dissociative adsorption, as the reaction changes (crystal: GaN; face: (11-20); cover of the other sites: none; at two bonded surface atoms (bare Ga and bare N))", "what_changes": "the reaction", "here": "N₂H₄(g) → NH₂* + NH₂*"}, {"series": "dissociative adsorption, as the face changes (reaction: N₂H₄(g) → NH₂* + NH₂*; crystal: GaN; cover of the other sites: none)", "what_changes": "the face", "here": "(11-20), at two bonded surface atoms (bare Ga and bare N)"}, {"series": "dissociative adsorption, as the crystal changes (reaction: N₂H₄(g) → NH₂* + NH₂*; face: (11-20); cover of the other sites: none; site: two bonded surface atoms)", "what_changes": "the crystal", "here": "GaN, at two bonded surface atoms (bare Ga and bare N)"}], "method": {"slab": "The slab has 5 atomic layers, and was built at the bulk's r²SCAN+rVV10 lattice constants. Its lowest layer is held, as is the underside's ending of H. The top's reconstruction and cover were chosen, and weren't tested against others. For this record DFT relaxed all but the 32 held atoms of the slab's 96 (Ga₄₀N₄₀H₁₆), in a periodic cell of 11.01 by 10.35 Å at 90° (1.14 nm²) that is 22.5 Å high. Any DFT that went into making the slab beforehand, as for its lattice constants, was done in our DFT code, another plane-wave PAW code.", "dft": "Plane-wave PAW DFT in VASP 6.6.1, with a cutoff of 500 eV, a 2×2 mesh of k-points shifted from Γ by 0.5 and 0.5 of a step, Gaussian smearing of 0.02 eV and a dipole correction. Each gas is one molecule in a box, at the same cutoff. The PAW datasets are VASP's Ga_d, H_GW and N_GW_new, whose projectors are applied in real space on slabs. Structures were converged on r²SCAN+rVV10's own forces, to 0.03 eV/Å unless a doubt says otherwise, by our optimiser, in which a learned potential only chooses the next point, or for some of this step's minima by a preconditioned L-BFGS on DFT's forces alone. Each energy is then a single point from a fresh start, with its total moment held at a whole number. Where a closed shell on a slab had orbitals that polarise easily, or a narrow gap, a start with opposed moments was tried too, and a triplet if that won, if the gap was narrow or, in r²SCAN+rVV10, if one atom had filled and empty levels close together. A molecule with a small gap was tried at other total moments. Other methods began from r²SCAN+rVV10's moments, and on a slab kept an open shell's total. The lowest state is given, and that search can miss a lower one. The values in HSE06-D3(BJ), rev-vdW-DF2 and RPBE are such single points on r²SCAN+rVV10's structures, and not those methods' own minima or saddles. RPBE has no dispersion term, so can put a state that dispersion binds, as it does a large adsorbed molecule, far too high. Short launches in RPBE start each run, seed its spins, and print the charges of r²SCAN+rVV10's orbitals, which they then hold still. Their energies and forces, of which VASP can warn, aren't used.", "search": "Paths were searched with the potential PET-MAD (PET-MAD-S 1.6, learned from r²SCAN without spin), with D3(BJ) added. From 2 choices of reacting atoms it relaxed 112 poses with the bonds half made, tried to climb from 16 of them to saddles, and drove the bonds from 26 other starts, and found 2 paths, repeats included. The choices were of these sorts: NH₂ goes to the Ga atom and NH₂ to the N atom; NH₂ goes to the N atom and NH₂ to the Ga atom. 2 of the lowest paths were then tried in DFT. The record gives one that runs downhill from the gas if there is one, and otherwise the lowest, preferring those without side reactions. Each saddle has a negative curvature in DFT, and was followed down on both sides. A lower path, or another reaction altogether, may exist. Any barrier between the gas and the path's start wasn't searched for in DFT.", "zero_point_terms": "They are harmonic, from the vibrations of 12 atoms at and around the reacting bonds, with all the others held. Each is for r²SCAN+rVV10's own states, and needn't suit a method whose value is between others. DFT's are from central differences of 0.03 Å, which soften the turning of an X–H, so that a free H₂'s or HF's reads up to about 200i cm⁻¹. "}, "known_errors": ["This sort of step missed our check against measurements. Against 3 measured activation energies of hydrides' and HCl's sticking on Si(001) and Ge(001), with zero-point terms added and the lowest of our mechanisms for each, r²SCAN+rVV10 was off by 0.33 eV on average (98% of their mean size), and too low in each. On the same structures the error was 0.26 eV (77%) in HSE06-D3(BJ), 0.21 eV (62%) in rev-vdW-DF2, 0.19 eV (57%) in RPBE. An apparent activation energy of sticking is only a rough measure of the saddle's energy from the gas. These checks, and any counts of repeated searches, are from calculations in our DFT code, another code. On our DFT code's structures for 81 cases, VASP's barriers and energies differed from that code's by a mean 0.016 eV in r²SCAN+rVV10 (1.4% of their mean size), by 0.009 eV or less in HSE06-D3(BJ) and RPBE (under 1%), and by 0.031 eV in rev-vdW-DF2 (3%). In the 38 quickest of 64 cases that were repeated whole, r²SCAN+rVV10's values differed by a median 0.013 eV (1%). But three of those searches ended with another path or site, and had values up to fourfold, or 1.5 eV, apart.", "In 94 random steps of this kind, a second search with two to four times the tries found a path more than 0.1 eV lower, or one with no barrier, in 6, where barriers averaged 1.0 eV. Six slower ones hadn't ended, and neither search can find a mechanism that wasn't among its routes.", "In our DFT code, a finer k-mesh moved barriers and reaction energies by under 0.01 eV on average (under 1%), and by 0.17 eV at most.", "Energies are electronic ones, extrapolated to no smearing, with no zero-point, thermal or entropy terms and no spin–orbit coupling. They hold for this slab and coverage, and the slab's size wasn't varied for this case."], "doubts": ["Some of these results are doubtful; see the notes after them."], "reacting_bonds": {"site_and_mechanism": "NH₂ goes to the Ga atom and NH₂ to the N atom", "bonds_to_form": ["N97–Ga10", "N98–N7"], "bonds_to_break": ["N97–N98"]}, "outcome": "Two saddles were found on the path.", "values": [{"quantity": "barrier", "definition": "The energy of saddle 1 less that of the adsorbed complex. It's the path's largest rise from a minimum to a later saddle. The path itself starts 0.21 eV above the latter, and no barrier between those two was calculated.", "eV": null, "withheld_because": ["The single point of saddle 1, whose energy is the one used, lies 0.50 eV below the run that made its structure, so the two are probably in different electronic states."]}, {"quantity": "saddle's energy from the gas", "definition": "The energy of saddle 1 less that of the reactants apart. It's negative where the saddle lies below the gas's level.", "eV": null, "withheld_because": ["The single point of saddle 1, whose energy is the one used, lies 0.50 eV below the run that made its structure, so the two are probably in different electronic states."]}, {"quantity": "reverse barrier", "definition": "The energy of saddle 1 less that of the path's end. It's the largest such rise on the way back from the path's end.", "eV": null, "withheld_because": ["The single point of saddle 1, whose energy is the one used, lies 0.50 eV below the run that made its structure, so the two are probably in different electronic states."]}, {"quantity": "adsorption energy", "definition": "The energy of the adsorbed complex less that of the reactants apart. It's negative where the gas binds, before it reacts. Only places near the reacting sites were searched.", "eV": {"r²SCAN+rVV10": -2.15, "HSE06-D3(BJ)": -2.04, "rev-vdW-DF2": -1.98, "RPBE": -1.08}, "agreement": "The slab's 3 methods with dispersion agree on the sign, and span 0.17 eV, or 8% of r²SCAN+rVV10's value. RPBE, without dispersion, has the same sign as r²SCAN+rVV10.", "zero_point_term_to_add_eV": {"r²SCAN+rVV10": 0.05}}, {"quantity": "reaction energy", "definition": "The energy of the path's end less that of the reactants apart. It's negative where the step releases energy. The product is the minimum in which this path ends, and may not be the lowest.", "eV": {"r²SCAN+rVV10": -1.71, "HSE06-D3(BJ)": -1.57, "rev-vdW-DF2": -1.56, "RPBE": -0.78}, "agreement": "The slab's 3 methods with dispersion agree on the sign, and span 0.15 eV, or 9% of r²SCAN+rVV10's value. RPBE, without dispersion, has the same sign as r²SCAN+rVV10.", "zero_point_term_to_add_eV": {"r²SCAN+rVV10": 0.03}}], "notes": ["Where two minima follow each other on the path, the saddle between them wasn't located. They can differ in conformation or in bonding.", "A separate search over sites and conformers found no product of this equation alone that lies more than 0.05 eV below this path's.", "No rate is given, since the barrier or the vibrations that were calculated don't support one.", "HSE06-D3(BJ)'s values, and any that build on them, are less sure for saddle 2, where r²SCAN+rVV10's gap is under 0.3 eV, since exact exchange on so few k-points can open a false gap.", "HSE06-D3(BJ)'s exact exchange is on VASP's coarser grid (PRECFOCK = Fast). "], "states": {"about": "All of these are r²SCAN+rVV10's, unless a key names another method. An atom's number is its place in the cell, and a bonded neighbour is any atom within about 1.3 times the sum of the covalent radii, which at a saddle can be a mere contact. Energies count from the surface before the step, with any arriving gas far away. An imaginary wavenumber is from DFT's curvature along a direction that the optimiser's model gave, so its size is roughly a lower limit. Stiff vibrations are the harmonic ones above 1300 cm⁻¹, of the atoms around the reacting bonds alone. An atom's moment is that within its Voronoi cell. A slab's gap and edges are those of the whole thin slab at its k-points, surface states and underside included, so they aren't the material's own. Those points omit Γ, so they can overstate even the slab's gap, and serve only to compare states. Where a molecule has no bound empty level, its LUMO is a state of its box. The dipole is the whole cell's, and is positive where its positive end is on top. Bader's charges are from VASP's smooth valence density, in basins that critic2 found, and in tests lay up to 0.23 e from those of our DFT code (about 6% of Si's, and 10% of H's). ", "in_order": [{"state": "the surface before the step", "is": "a minimum", "bonded_neighbours_Å": {"N7": "Ga5 1.84, Ga10 1.86, Ga25 1.92", "Ga10": "N12 1.84, N7 1.86, N24 1.92"}, "bader_charges_e": {"N7": -1.52, "Ga10": 1.51}, "gap_eV": {"r²SCAN+rVV10": 3.1, "HSE06-D3(BJ)": 3.96}, "band_edges_from_the_vacuum_eV": {"r²SCAN+rVV10": {"highest_filled": -6.22, "lowest_empty": -3.12}, "HSE06-D3(BJ)": {"highest_filled": -6.66, "lowest_empty": -2.7}}, "dipole_e_Å": 0.04}, {"state": "the arriving gas", "is": "a molecule of N₂H₄", "lengths_Å": {"N97–N98": 1.44}, "stiff_vibrations_per_cm": [1331, 1667, 1681, 3417, 3431, 3526, 3533], "bonded_neighbours_Å": {"N97": "H101 1.01, H102 1.02, N98 1.44", "N98": "H99 1.01, H100 1.02, N97 1.44"}, "bader_charges_e": {"N97": -0.81, "N98": -0.8}, "homo_lumo_gap_eV": {"r²SCAN+rVV10": 5.73, "HSE06-D3(BJ)": 6.29}}, {"state": "the adsorbed complex", "is": "a minimum off the path, the lowest that was found with the gas whole, which may lie at another site", "energy_eV": -2.15, "lengths_Å": {"N97–N98": 1.47, "N97–Ga1": 2.22, "N98–Ga13": 2.24}, "bonded_neighbours_Å": {"Ga1": "N3 1.88, N16 1.89, N31 1.95, N97 2.22", "Ga13": "N15 1.88, N12 1.90, N27 1.96, N98 2.24", "N97": "H101 1.02, H102 1.07, N98 1.47, Ga1 2.22", "N98": "H99 1.02, H100 1.07, N97 1.47, Ga13 2.24"}, "bader_charges_e": {"Ga1": 1.6, "Ga13": 1.59, "N97": -0.92, "N98": -0.92, "sum over the atoms from the gas": 0.1}, "gap_eV": {"r²SCAN+rVV10": 3.02, "HSE06-D3(BJ)": 3.87}, "dipole_e_Å": 0.69, "other_bonds_since_the_reactants": "Ga1–N97 and Ga13–N98 formed"}, {"state": "the path's start", "is": "a minimum", "energy_eV": -1.94, "lengths_Å": {"N97–Ga10": 4.96, "N98–N7": 3.34, "N97–N98": 1.45}, "other_bonds_since_the_reactants": "Ga13–N98 formed"}, {"state": "saddle 1", "is": "a saddle", "lengths_Å": {"N97–Ga10": 1.99, "N98–N7": 2.81, "N97–N98": 2.39}, "angles_deg": {"N98–N97–Ga10": 85, "N97–N98–N7": 66}, "imaginary_wavenumber_per_cm": 264, "stiff_vibrations_per_cm": [1459, 1497, 3311, 3485, 3544, 3599], "bonded_neighbours_Å": {"N7": "Ga5 1.83, Ga25 1.89, Ga10 1.90", "Ga10": "N12 1.88, N7 1.90, N24 1.98, N97 1.99", "N97": "H102 1.01, H101 1.01, Ga10 1.99", "N98": "H100 1.02, H99 1.03, Ga13 1.95"}, "bader_charges_e": {"N7": -1.54, "Ga10": 1.65, "N97": -1.12, "N98": -1.21, "sum over the atoms from the gas": -0.51}, "moments_muB": {"cell": 2.0, "N12": 0.75, "N97": 0.5, "N98": 0.43}, "gap_eV": {"r²SCAN+rVV10": 0.42, "HSE06-D3(BJ)": 1.34}, "dipole_e_Å": 0.47, "other_bonds_since_the_reactants": "Ga13–N98 formed"}, {"state": "intermediate 1", "is": "a minimum", "energy_eV": -1.69, "lengths_Å": {"N97–Ga10": 1.99, "N98–N7": 3.22, "N97–N98": 2.83}, "other_bonds_since_the_reactants": "N12–N97 and Ga13–N98 formed"}, {"state": "intermediate 2", "is": "a minimum", "energy_eV": -0.7, "lengths_Å": {"N97–Ga10": 1.86, "N98–N7": 2.67, "N97–N98": 3.82}, "other_bonds_since_the_reactants": "Ga13–N98 formed"}, {"state": "saddle 2", "is": "a saddle", "lengths_Å": {"N97–Ga10": 1.87, "N98–N7": 2.5, "N97–N98": 3.96}, "angles_deg": {"N98–N97–Ga10": 51, "N97–N98–N7": 52}, "stiff_vibrations_per_cm": [1511, 1607, 3421, 3443, 3532, 3565], "bonded_neighbours_Å": {"N7": "Ga5 1.88, Ga25 1.92, Ga10 1.97", "Ga10": "N97 1.87, N12 1.87, N7 1.97, N24 2.02", "N97": "H101 1.02, H102 1.02, Ga10 1.87", "N98": "H100 1.01, H99 1.02, Ga13 1.93"}, "bader_charges_e": {"N7": -1.32, "Ga10": 1.64, "N97": -1.33, "N98": -1.19, "sum over the atoms from the gas": -0.7}, "moments_muB": {"cell": 2.0, "N12": 0.57, "N7": 0.47, "N98": 0.44, "N97": 0.15}, "gap_eV": {"r²SCAN+rVV10": 0.27, "HSE06-D3(BJ)": 0.9}, "dipole_e_Å": 0.17, "other_bonds_since_the_reactants": "Ga13–N98 formed"}, {"state": "the path's end", "is": "a minimum", "energy_eV": -1.71, "lengths_Å": {"N97–Ga10": 1.87, "N98–N7": 1.46, "N97–N98": 2.98}, "stiff_vibrations_per_cm": [1543, 1614, 3261, 3426, 3460, 3554], "bonded_neighbours_Å": {"N7": "N98 1.46, Ga5 1.94, Ga25 1.96, Ga10 2.09", "Ga10": "N12 1.87, N97 1.87, N24 1.96, N7 2.09", "N97": "H101 1.01, H102 1.02, Ga10 1.87", "N98": "H99 1.02, H100 1.03, N7 1.46"}, "bader_charges_e": {"N7": -1.05, "Ga10": 1.62, "N97": -1.39, "N98": -0.88, "sum over the atoms from the gas": -0.52}, "gap_eV": {"r²SCAN+rVV10": 2.52, "HSE06-D3(BJ)": 3.39}, "dipole_e_Å": 0.19}]}, "structures": {"about": "Positions in Å of the reacting groups and the atoms that hold them, with the vacuum along +z. The slab is periodic in its plane, so two bonded atoms may be printed a cell apart. The minima and saddles are r²SCAN+rVV10's.", "the path's start": "Ga5 4.77 2.75 13.46; N7 4.55 4.56 13.69; Ga10 6.24 5.34 13.46; N12 6.42 7.15 13.67; Ga13 4.67 7.86 13.63; N24 7.32 4.56 12.08; Ga25 3.65 5.21 12.10; N97 3.43 8.42 16.16; N98 3.48 7.34 15.20; H99 3.82 6.50 15.65; H100 2.54 7.16 14.79; H101 3.64 9.27 15.63; H102 2.48 8.49 16.52", "saddle 1": "Ga5 4.75 2.70 13.44; N7 4.52 4.50 13.61; Ga10 6.24 5.32 13.66; N12 6.40 7.19 13.49; Ga13 4.65 7.84 13.71; N24 7.30 4.57 12.16; Ga25 3.65 5.19 12.08; N97 6.23 5.53 15.64; N98 4.21 6.75 15.27; H99 3.84 5.82 15.04; H100 3.95 7.07 16.20; H101 6.69 6.30 16.11; H102 5.62 5.02 16.26", "saddle 2": "Ga5 4.74 2.70 13.49; N7 4.63 4.58 13.60; Ga10 6.47 5.25 13.80; N12 6.42 7.11 13.57; Ga13 4.65 7.74 13.68; N24 7.31 4.55 12.09; Ga25 3.67 5.23 12.07; N97 7.21 4.51 15.35; N98 3.83 6.53 14.94; H99 2.82 6.44 15.00; H100 4.29 6.15 15.77; H101 8.19 4.76 15.47; H102 7.16 3.50 15.35", "the path's end": "Ga5 4.74 2.74 13.53; N7 4.56 4.67 13.61; Ga10 6.57 5.27 13.74; N12 6.48 7.14 13.65; Ga13 4.74 7.74 13.56; N24 7.32 4.54 12.09; Ga25 3.64 5.24 11.99; N97 6.80 4.54 15.45; N98 4.11 5.56 14.68; H99 3.14 5.37 14.93; H100 4.70 5.37 15.50; H101 7.51 5.03 15.99; H102 7.07 3.56 15.41"}, "notes_on_the_results": {"doubts": ["Intermediate 2 lies 0.99 eV above intermediate 1. No path up to it was converged, so a higher saddle may lie there.", "By intermediate 1, N12–N97 formed too. The equation doesn't show that, and the energies include it.", "A lower electronic state turned up at intermediate 2, and was relaxed there. The path itself was followed in a higher one.", "The total spin changes between the path's start and saddle 1. The crossing between the spin states wasn't calculated, and may lie higher or slow the step.", "The total spin changes between saddle 1 and intermediate 1. The crossing between the spin states wasn't calculated, and may lie higher or slow the step.", "The total spin changes between intermediate 1 and intermediate 2. The crossing between the spin states wasn't calculated, and may lie higher or slow the step.", "The total spin changes between saddle 2 and the path's end. The crossing between the spin states wasn't calculated, and may lie higher or slow the step.", "The single point of saddle 2, whose energy is the one used, lies 0.54 eV below the run that made its structure, so the two are probably in different electronic states."]}, "run_times": ["relaxations with the learned potential PET-MAD and D3(BJ) (96 atoms): 31 s on 8 vCPUs (Intel Xeon).", "search for the step's paths with the learned potential PET-MAD and D3(BJ) (102 atoms): 3,864 s on 16 vCPUs (AMD EPYC).", "r²SCAN+rVV10 relaxation in VASP, with the learned potential PET-MAD choosing the steps, 5 runs (96 to 102 atoms): 669 to 2,214 s each on 32 vCPUs (AMD EPYC, Intel Xeon).", "r²SCAN+rVV10 single point in VASP, after a rough start in RPBE, 14 runs (96 to 102 atoms): 389 to 7,362 s each on 32 vCPUs (AMD EPYC, Intel Xeon).", "r²SCAN+rVV10 relaxation of a molecule in VASP, with the learned potential PET-MAD choosing the steps (6 atoms): 156 s on 8 vCPUs (AMD EPYC).", "r²SCAN+rVV10 single point of a molecule in VASP, after a rough start in RPBE (6 atoms): 120 s on 8 vCPUs (AMD EPYC).", "r²SCAN+rVV10 search for saddles and their ends in VASP, with the learned potential PET-MAD choosing the steps, 2 runs (102 atoms): 39,224 to 86,850 s each on 32 vCPUs (AMD EPYC, Intel Xeon).", "rev-vdW-DF2 single point of a molecule in VASP, after a rough start in RPBE (6 atoms): 33 s on 8 vCPUs (AMD EPYC).", "RPBE single point of a molecule in VASP, after a rough start in RPBE (6 atoms): 25 s on 8 vCPUs (AMD EPYC).", "HSE06-D3(BJ) single point of a molecule in VASP, after a rough start in RPBE (6 atoms): 34 s on 8 vCPUs (AMD EPYC).", "rev-vdW-DF2 single point in VASP, after a rough start in RPBE, 5 runs (96 to 102 atoms): 255 to 811 s each on 32 vCPUs (AMD EPYC, Intel Xeon).", "RPBE single point in VASP, after a rough start in RPBE, 5 runs (96 to 102 atoms): 226 to 1,643 s each on 32 vCPUs (AMD EPYC).", "HSE06-D3(BJ) single point in VASP, after a rough start in RPBE, 5 runs (96 to 102 atoms): 2,395 to 9,984 s each on 32 vCPUs (AMD EPYC, Intel Xeon).", "r²SCAN+rVV10 force constants by finite differences in VASP, 5 runs (96 to 102 atoms): 8,329 to 36,322 s each on 32 vCPUs (AMD EPYC, Intel Xeon).", "r²SCAN+rVV10 force constants by finite differences in VASP (6 atoms): 893 s on 8 vCPUs (AMD EPYC).", "search for the lowest product with the learned potential PET-MAD and D3(BJ) (102 atoms): 322 s on 16 vCPUs (AMD EPYC).", "r²SCAN+rVV10 relaxation in VASP, by a preconditioned L-BFGS, 3 runs (102 atoms): 1,300 to 1,868 s each on 32 vCPUs (AMD EPYC)."]}